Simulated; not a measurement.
{"formula": "Rb2PaCl7", "space_group": "C2/c", "property": "electric field gradients and quadrupole couplings", "method": {"name": "r²SCAN+rVV10", "program": "dft", "known_error": "In our tests on 74 crystals, 83 quadrupole couplings of various elements lay typically 10% from the measured ones, and within 25% four times in five, though small ones can be far off."}, "notes": ["The gradients are for atoms at rest. Vzz is the tensor's principal value of largest size. A coupling is the size of eQVzz/h, for the isotope's tabulated quadrupole moment Q (Stone, IAEA, INDC(NDS)-0833, 2021). A site's number counts its element's sites in the structure's order. The gradients are calculated with harder PAW data than usual, which can change the gradients at elements other than Pa by about a tenth.", "Spin–orbit coupling is left out, which can move the gradients at and beside Pa. In our tests it moved some heavy elements' by next to nothing, and Bi's in Bi₂Se₃ by over half.", "The remaining notes are on the crystal's structure and ground state.", "Few compounds of Pa have been made, so a missing competing phase is likelier than usual.", "Where empty 5f levels set the gap, that in r²SCAN+rVV10 can be far narrower than a hybrid functional's, and we haven't tested it against measurement.", "With spin–orbit coupling a gap in r²SCAN+rVV10 is usually too narrow, so it needn't be nearer the real one than the gap without."], "caution": "The crystal's structure or ground state is in some doubt; see the notes after the results.", "values": {"sites": {"Rb": {"Vzz_1e21_V_per_m2": -2.36, "asymmetry": 0.65, "isotope": "87Rb", "quadrupole_coupling_size_MHz": 7.63, "highest_NQR_line_MHz": 4.08}, "Pa": {"Vzz_1e21_V_per_m2": -23.7, "asymmetry": 0.55, "Vzz_axis": "at 46° to its shortest bond (to Cl)"}, "Cl1": {"Vzz_1e21_V_per_m2": 7.98, "asymmetry": 0.36, "isotope": "35Cl", "quadrupole_coupling_size_MHz": 15.8, "highest_NQR_line_MHz": 8.05}, "Cl2": {"Vzz_1e21_V_per_m2": 5.98, "asymmetry": 0.68, "isotope": "35Cl", "quadrupole_coupling_size_MHz": 11.8, "highest_NQR_line_MHz": 6.35}, "Cl3": {"Vzz_1e21_V_per_m2": 7.08, "asymmetry": 0.23, "isotope": "35Cl", "quadrupole_coupling_size_MHz": 14.0, "highest_NQR_line_MHz": 7.05}, "Cl4": {"Vzz_1e21_V_per_m2": 6.08, "asymmetry": 0.32, "isotope": "35Cl", "quadrupole_coupling_size_MHz": 12.0, "highest_NQR_line_MHz": 6.1}}}, "structure": {"cell": {"a": 17.499, "b": 8.408, "c": 10.821, "beta": 134.19}, "sites": [["Rb", "8f", 0.168, -0.0182, 0.2128], ["Pa", "4e", 0, 0.5672, 0.25], ["Cl", "4e", 0, 0.8973, 0.25], ["Cl", "8f", 0.0834, 0.3414, 0.0544], ["Cl", "8f", 0.119, 0.3169, 0.4417], ["Cl", "8f", 0.1793, 0.3749, 0.8422]], "relaxed_in": "r²SCAN+rVV10", "starting_structure": "a calculated one from the Alexandria database"}, "ground_state": {"method": "r²SCAN+rVV10", "program": "dft", "energy_above_hull_meV_per_atom": 13, "magnetic_order": "none"}, "notes_on_the_results": {"notes": ["The remaining notes are on the crystal's structure and ground state.", "The crystal's relaxation moved far from the starting structure."]}, "run_times": {"this_property": ["r²SCAN+rVV10 single point with electric field gradients (20 atoms, 72 k-points, 800 eV cutoff): 2.0 min on 16 vCPUs (Intel Xeon)."]}}